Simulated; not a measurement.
{"formula": "PbNb3S6", "space_group": "P6_3/mcm", "property": "surface energy and work function", "of": {"face": "(1 0 -1 1)", "terminations": ["S, with Pb at 0.09 Å beneath it as cut", "Nb, with S at 0.30 Å, S at 0.51 Å, Nb at 0.80 Å, S at 1.09 Å and S at 1.30 Å beneath it as cut"]}, "method": {"name": "r²SCAN on a slab", "program": "dft", "known_error": "In our r²SCAN tests, work functions were 0.2 eV too low on average and up to 0.7 (37 faces of 16 crystals), and five elements' mean surface energies within 21% of measurement; compounds' are untested."}, "notes": ["The surface stress is rough: in our test on one face of a metal, it went from 0.8 to 1.9 N/m with the mesh and the thickness.", "The cut breaks 9.8 Nb–S (2.48 to 2.50 Å), 8.7 Nb–Nb (3.37 Å) and 4.4 Pb–S (2.93 Å) bonds per nm², for the two new faces together.", "The slab's two sides differ, so its energy and stress are their means, and any pair of numbers is in the order of the terminations.", "The slab is bare and stoichiometric. A learned potential (PET-OMat) chose its cut and starting positions, from which r²SCAN relaxed it, with its middle held. A reconstruction may have been missed, and no other thickness was tried.", "The values leave out spin–orbit coupling."], "caution": "Some of these results are doubtful; see the notes after them.", "values": {"mean_surface_energy_J_per_m2": 1.14, "work_function_eV": [4.5, 4.31], "mean_tensile_surface_stress_averaged_over_directions_N_per_m": 0.4, "outer_atoms_move_out_from_slab_middle_A": [{"S": 0.04}, {"Nb": -0.42}]}, "structure": {"cell": {"a": 5.842, "c": 14.881}, "sites": [["Pb", "2b", 0, 0, 0], ["Nb", "2a", 0, 0, 0.25], ["Nb", "4c", "1/3", "2/3", 0.25], ["S", "12k", 0.3359, 0, 0.1462]], "relaxed_in": "r²SCAN", "starting_structure": "a calculated one from the Materials Project", "slab": {"atoms": 60, "thickness_A": 14.4, "surface_cell": {"a": 5.84, "b": 15.99, "gamma": 79.5}}}, "ground_state": {"method": "r²SCAN", "program": "dft", "energy_above_hull_meV_per_atom": 0, "magnetic_order": "none"}, "notes_on_the_results": {"notes": ["Relaxing moves S atoms by up to 1.8 Å, so the values are of a face that has rearranged, and may no longer end as it was cut.", "Another cut of this face gives 1.16 J/m², as the mean of its two sides."]}, "run_times": {"this_property": ["The learned potential PET-OMat, first guess at the structure, which DFT may not use (20 atoms): 8 s on 4 vCPUs (AMD EPYC).", "The learned potential PET-OMat, screening and relaxations of candidate slabs, 4 runs: from 61 s (at most 112 atoms, 1 face) to 4.1 min (at most 200 atoms, 2 faces) on 16 vCPUs, summing to 9.5 min.", "r²SCAN relaxation in a fixed cell, 4 runs (cell with vacuum): from 54 s (60 atoms, 21 k-points, 6 steps) to 4.5 min (60 atoms, 21 k-points, 7 steps) on 16 vCPUs (Intel Xeon), summing to 11 min.", "r²SCAN single point, 7 runs: from 47 s to 4.2 min (both of those: 60 atoms, 40 k-points, cell with vacuum) on 16 vCPUs (Intel Xeon), summing to 14 min.", "Together these used 9.2 vCPU-hours.", "These runs were for 4 cuts of its faces together."]}}